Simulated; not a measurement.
{"formula": "KTlCr2O8", "space_group": "P-3", "property": "effective masses", "method": {"name": "r²SCAN without spin–orbit coupling or phonons, as the bare bands' conductivity masses, averaged over each edge's carriers at 300 K", "program": "The DFT code and BoltzTraP2 26.3.1", "known_error": "We have no test on bands as narrow as its holes', whose masses depend strongly on the functional, and whose real carriers often hop as small polarons, while in our tests the electrons' masses of 12 semiconductors were 8% off HSE06's."}, "notes": ["A carrier's mass is the harmonic mean over directions.", "The distance to the next band is the least at one k-point, among the states within 0.1 eV of the edge.", "Coordinates of k are in the reciprocal axes of the conventional cell.", "The remaining notes are on the crystal's structure and ground state.", "The gap in r²SCAN is typically 20 to 30% too narrow, by our tests."], "structure": {"cell": {"a": 5.272, "c": 7.772}, "sites": [["K", "1a", 0, 0, 0], ["Tl", "1b", 0, 0, 0.5], ["Cr", "2d", "1/3", "2/3", 0.2522], ["O", "2d", "1/3", "2/3", 0.047], ["O", "6g", 0.0567, 0.3504, 0.3192]], "relaxed_in": "r²SCAN", "starting_structure": "a calculated one from the Alexandria database"}, "values": {"electron_mass_mₑ": 2.4, "electron_masses_by_direction_mₑ": {"in the ab plane": 1.9, "along c": 5.3}, "electron_density_of_states_mass_mₑ": 3.6, "effective_density_of_conduction_states_at_300_K_per_cm3": 1.7e+20, "conduction_bottom_at": "near k = (0.67, −0.33, 0.3)", "distance_to_the_next_conduction_band_eV": 0.72, "hole_mass_mₑ": 4.5, "hole_masses_by_direction_mₑ": {"in the ab plane": 4.1, "along c": 5.4}, "hole_density_of_states_mass_mₑ": 9.1, "effective_density_of_valence_states_at_300_K_per_cm3": 6.8e+20, "valence_top_at": "A", "distance_to_the_next_valence_band_eV": 0.0}, "ground_state": {"method": "r²SCAN", "program": "dft", "energy_above_hull_meV_per_atom": 10, "magnetic_order": "none"}, "notes_on_the_results": {"notes": ["Two bands meet at the valence top, to within 5 meV."]}, "run_times": {"this_property": ["r²SCAN single point with band energies, 2 runs (12 atoms, 48 k-points): 9 s (bands at 1 k-point) and 13 s (bands at 52 k-points) on 4 vCPUs (Intel Xeon).", "r²SCAN single point with band energies, 4 runs (12 atoms, 48 k-points): from 13 s to 24 s (both of those: bands at 320 k-points) on 16 vCPUs (Intel Xeon), summing to 73 s.", "BoltzTraP2, band interpolation and Boltzmann transport (12 atoms, 7 bands, 556 irreducible k-points): 6 s on 4 vCPUs (AMD EPYC).", "Together these used 21 vCPU-minutes."]}}